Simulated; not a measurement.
{"formula": "NaBr", "space_group": "Fm-3m", "property": "the elastic constants, and the bulk, shear and Young's moduli, in a hybrid", "method": {"name": "small strains in a hybrid, starting from the crystal as relaxed in r²SCAN0", "program": "dft", "run_in": "r²SCAN0", "as_run": ["The DFT code strained the relaxed crystal in r²SCAN0. Its stresses are corrected for a coarse k-mesh by runs of r²SCAN."], "in_general": "The crystal is strained slightly along each independent direction, in the hybrid that relaxed it and its own magnetic order. Each cell's atoms are relaxed on a coarse k-mesh, and r²SCAN's change of stress on a fine one corrects for that, except in a magnetic or correlated insulator, or where a strain nearly closes r²SCAN's gap. The moduli are Hill's means at 0 K. The DFT code relaxes the crystal and each strained cell's atoms, and gives the stresses. Our own scripts combine them and fit the constants."}, "notes": ["The DFT code strained the relaxed crystal in r²SCAN0. Its stresses are corrected for a coarse k-mesh by runs of r²SCAN."], "structure": {"cell": {"a": 5.94}, "sites": [["Na", "4a", 0, 0, 0], ["Br", "4b", 0.5, 0.5, 0.5]], "relaxed_in": "r²SCAN0", "starting_structure": "a measured one from the Crystallography Open Database"}, "values": {"bulk_modulus_in_GPa": 22, "shear_modulus_in_GPa": 14, "Young's_modulus_in_GPa": 34}, "notes_on_the_results": {"notes": ["Elastic constants in GPa (atoms relaxed under strains of about 1%): C₁₁ = 47.0, C₁₂ = 9.8, C₄₄ = 11.0.", "A polycrystal, by Hill's mean: bulk modulus 22.2 GPa, shear modulus 13.6 GPa, Young's modulus 33.9 GPa, Poisson's ratio 0.25.", "Held at the hybrid's lattice and not its own, and with its atoms relaxed, r²SCAN gives a bulk modulus of 22.8 GPa and a shear modulus of 13.7 GPa."]}, "run_times": {"this_calculation": ["r²SCAN relaxation in a fixed cell for the elastic constants, 3 runs (2 atoms, 7×7×7 k-mesh, 1 step): 1 to 5 s each on 4 vCPUs (AMD EPYC), summing to 11 s.", "r²SCAN0 relaxation in a fixed cell for the elastic constants, 2 runs (2 atoms, 4×4×4 k-mesh, 1 step): 7 s each on 16 vCPUs (Intel Xeon).", "r²SCAN single point for the elastic constants, 4 runs (2 atoms): from 1 s (4×4×4 k-mesh) to 3 s (7×7×7 k-mesh) on 4 vCPUs (AMD EPYC), summing to 8 s.", "Together these used 5.0 vCPU-minutes."]}}